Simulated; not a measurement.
{"material": "amorphous Zr₅₅Ta₂₅Si₂₀", "nominal_atomic_percent": {"Si": 20.0, "Ta": 25.0, "Zr": 55.0}, "how_its_cells_were_made": "The learned potential PET-MAD-S 1.6 cooled 6 melts of about 100 atoms (starting temperature 2700 to 3000 K) at 30 to 33 K/ps, with its pressure corrected to DFT's, to 45% of their starting temperature, and then to 300 K in a few ps. VASP, in r²SCAN at one k-point, without spin, then relaxed each glass's atoms and volume at 0 K. So fast a quench leaves more disorder than a real glass has, and the composition may really crystallise or unmix.", "cell": "Number 5 of 6. One cell's values scatter about the glass's.", "atoms_in_the_cell": {"Si": 20, "Ta": 24, "Zr": 54}, "structure": {"method": "A learned potential's quench, relaxed in r²SCAN by VASP.", "cubic_cell_side_angstrom": 12.524, "positions_angstrom": {"Si": [[2.02, 2.24, 1.92], [12.22, 9.02, 8.78], [4.64, 11.58, 1.98], [12.03, 5.74, 7.75], [4.57, 10.1, 7.12], [10.18, 4.45, 2.72], [3.77, 8.28, 3.42], [7.07, 6.7, 0.1], [9.86, 0.39, 1.54], [10.68, 0.86, 6.54], [0.62, 10.67, 0.16], [11.37, 9.52, 11.74], [8.04, 3.66, 10.37], [4.01, 2.22, 11.87], [8.76, 7.35, 4.94], [11.35, 5.6, 0.31], [0.2, 11.04, 3.94], [7.62, 8.55, 8.66], [9.44, 12.29, 10.01], [7.52, 11.64, 4.88]], "Ta": [[11.27, 12.4, 11.89], [8.61, 4.68, 5.09], [11.19, 3.35, 6.85], [3.59, 7.68, 6.11], [3.22, 5.77, 3.86], [6.87, 8.89, 11.16], [3.4, 4.34, 1.15], [9.39, 7.93, 0.08], [6.41, 3.25, 6.47], [2.64, 1.3, 9.73], [7.86, 6.02, 2.48], [7.1, 6.36, 7.02], [2.21, 6.43, 8.6], [2.57, 7.12, 1.29], [5.13, 6.43, 1.82], [8.37, 9.52, 3.43], [0.68, 7.76, 6.63], [5.67, 1.08, 4.34], [2.25, 9.36, 8.23], [4.27, 5.23, 6.59], [8.98, 4.78, 0.2], [0.06, 7.85, 0.78], [10.72, 3.83, 10.68], [7.34, 12.08, 2.33]], "Zr": [[6.15, 4.02, 12.4], [0.73, 11.36, 9.91], [6.26, 9.18, 1.64], [5.81, 12.36, 12.13], [11.41, 2.48, 4.12], [4.95, 1.79, 1.82], [5.01, 7.94, 8.82], [4.29, 9.72, 12.18], [4.51, 6.72, 11.5], [8.46, 1.51, 11.91], [0.8, 3.7, 9.03], [8.38, 1.69, 5.28], [0.63, 4.85, 2.4], [1.23, 5.45, 11.69], [9.16, 11.31, 7.17], [2.66, 0.16, 3.86], [3.65, 2.72, 7.48], [10.92, 9.15, 4.91], [8.26, 6.47, 10.19], [11.16, 2.74, 0.79], [11.25, 5.84, 5.09], [2.2, 10.13, 2.2], [0.9, 7.76, 3.7], [8.22, 2.56, 2.37], [5.72, 1.85, 9.67], [1.36, 4.76, 5.96], [2.22, 9.98, 5.34], [5.99, 0.1, 6.95], [3.48, 4.23, 10.22], [9.72, 9.6, 9.81], [1.73, 8.54, 11.05], [8.65, 10.84, 12.43], [3.17, 2.95, 4.35], [9.32, 4.75, 8.13], [5.09, 10.51, 4.41], [11.01, 10.19, 1.9], [2.79, 12.21, 7.2], [2.7, 12.4, 0.07], [5.98, 4.75, 8.93], [11.47, 6.83, 10.3], [7.03, 11.27, 9.45], [8.56, 1.81, 8.34], [4.08, 11.29, 9.62], [6.07, 7.16, 4.44], [12.21, 10.99, 6.88], [0.82, 1.52, 6.41], [10.42, 7.15, 2.58], [1.12, 2.4, 11.81], [7.12, 9.28, 6.23], [5.87, 4.13, 3.62], [11.62, 1.25, 9.2], [10.03, 7.71, 7.45], [0.16, 0.33, 1.92], [10.17, 12.05, 4.14]]}}, "density": {"method": "The volume that VASP's r²SCAN gave after the learned potential's quench.", "known_error": "Against 31 measured amorphous metals it was 3% high on average, and its root-mean-square error in a change was 9%.", "g_per_cm3": 8.31}, "resistivity": {"method": "Calculated by the Kubo–Greenwood formula, in r²SCAN without spin, by our plane-wave PAW DFT code, at 500 eV on a shifted 3×3×3 mesh. The formula's delta function is broadened to a half-width of 0.1 eV at 1/e of its height. The conductivity is averaged over the axes. The structure is VASP's relaxed one, with no thermal motion, so the temperature enters only by the Fermi function. Spin–orbit coupling, localisation beyond the cell, and a real sample's impurities, voids and surfaces are left out.", "known_error": "It narrowly missed our bar on 93 measured amorphous metals with under 40% of Mn, Fe and Co. It was about 10% low on average, and the root-mean-square error of the logarithm was 26% (32% among films), against 53% for one constant. By a split made afterwards, the 71 that are based on transition metals give 21% against 28%, with 83% of clearly different pairs in the right order, where our bar is 85%. All ten that measure over 300 µΩ cm came out at 0.4 to 0.7 of that. Only one of the 93 held nitrogen, and none was a boride or phosphide of an early transition metal.", "cautions": ["Some of these results are doubtful; see the notes after them."], "at_300_k_microohm_cm": 195.0, "at_other_broadenings_microohm_cm": {"0.05 eV": 203.0, "0.2 eV": 183.0, "0.4 eV": 169.0}, "notes_on_the_results": {"cautions": ["In this cell, the program found no broadening at which the conductivity is level at 300 K.", "Among the checked alloys that were calculated at 100 to 200 µΩ cm, one constant did as well as this method (22%), so a small difference from another such alloy may not be real."]}}, "density_of_states": {"method": "Our sums over the same levels, in r²SCAN without spin, by our plane-wave PAW DFT code, each broadened by exp(−x²/s²) with s = 0.15 eV, and counting both spins.", "known_error": "It wasn't checked against measurements. A measured Sommerfeld coefficient is larger than the bare one, by the electrons' coupling to vibrations and spins.", "at_the_fermi_level_per_ev_and_atom": 0.79}, "run_times": ["r²SCAN ground state and Kubo–Greenwood sums in our DFT code (98 atoms): 289 s on 16 vCPUs (AMD EPYC)."]}